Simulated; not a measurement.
{"formula": "Ca8Pd2Sb", "space_group": "C2/m", "property": "Bader charges", "method": {"name": "r²SCAN, with Bader's analysis of the density", "program": "our DFT code", "known_error": "In our tests on over 100 crystals, our DFT code's and VASP's mean charges of an element differed by 0.01 e in the median, and by about 0.3 e at most, in perchlorates, where our DFT code's match a calculation with all the electrons."}, "notes": ["Sites are numbered by element in the order of the structure's list, and are given only where an element's atoms differ by 0.05 e or more.", "A Bader charge is not an oxidation state: in a salt it's usually smaller, and in an alloy it also counts how the atoms share the space.", "Our own script averages the atoms' charges, and gives any maximum of the density on a bond between two like atoms of a non-metal or metalloid to those atoms.", "Electrons between the atoms, as in an electride, count as an atom's unless the density has a maximum there.", "The values leave out spin–orbit coupling."], "structure": {"cell": {"a": 9.24, "b": 13.602, "c": 5.628, "beta": 104.05}, "sites": [["Ca", "4g", 0, 0.2411, 0], ["Ca", "4i", 0.3785, 0, 0.1972], ["Ca", "8j", 0.1988, 0.1339, 0.5867], ["Pd", "4h", 0, 0.3141, 0.5], ["Sb", "2a", 0, 0, 0]], "relaxed_in": "r²SCAN", "starting_structure": "a calculated one from the Alexandria database"}, "values": {"mean_charges_e": {"Ca": 1.14, "Pd": -3.34, "Sb": -2.43}, "charges_of_unlike_sites_e": {"Ca1": 1.19, "Ca2": 1.18, "Ca3": 1.09}, "mean_basin_volumes_Å3": {"Ca": 19.7, "Pd": 60.5, "Sb": 64.9}}, "ground_state": {"method": "r²SCAN", "program": "our DFT code", "energy_above_hull_meV_per_atom": 105, "magnetic_order": "none"}, "notes_on_the_results": {"notes": ["The remaining notes are on the crystal's structure and ground state.", "The crystal's relaxation began in space group Cm with 11 atoms in the primitive cell, and ended within 0.03 Å of the higher symmetry of space group C2/m."]}, "run_times": {"this_property": ["Our DFT code, r²SCAN single point with Bader charges (11 atoms, 288 k-points): 17 s on 16 vCPUs (AMD EPYC)."]}}